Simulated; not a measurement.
{"formula": "Sr2CoNbO6", "space_group": "Fm-3m", "property": "surface energy and band edges", "of": {"face": "(1 0 0)", "terminations": ["Sr2O2, with CoNbO4 at 1.94 Å beneath it as cut", "CoNbO4, with Sr2O2 at 1.94 Å beneath it as cut"]}, "method": {"name": "r²SCAN+U (U = 2.3 eV on Co) on a slab, with HSE06 for the band edges that are marked so", "program": "dft", "known_error": "In our tests on ten faces, ionisation energies were on average 0.4 eV off in HSE06 and 0.8 in r²SCAN, and up to 1.1 and 1.7 too low (MgO), and seven faces' affinities 0.3 and 0.4 eV off on average, and up to 0.9 and 1.2; the surface energy is untested. No slab in those tests had a U."}, "notes": ["The slab has no spin, so any moment that Co would take up at the face is left out.", "The band edges are the crystal's own, and leave out the face's states in the gap, which either side may hold.", "The cut breaks 26.5 Sr–O (2.75 Å), 3.3 Co–O (1.91 Å) and 3.3 Nb–O (1.97 Å) bonds per nm², for the two new faces together.", "The slab's two sides differ, so its energy and stress are their means, and any pair of numbers is in the order of the terminations.", "With a U, the d or f electrons at a face may have several states, and no other was sought.", "The slab is bare and stoichiometric. A learned potential (PET-OMat) chose its cut and starting positions, from which r²SCAN+U relaxed it, with its middle held. A reconstruction may have been missed.", "The remaining notes are on the crystal's structure and ground state.", "In a compound of low-spin Fe, Co or Ni without moments, the gap in r²SCAN+U can be too wide as well as too narrow."], "caution": "Some of these results are doubtful; see the notes after them.", "structure": {"cell": {"a": 7.771}, "sites": [["Sr", "8c", 0.25, 0.25, 0.25], ["Co", "4a", 0, 0, 0], ["Nb", "4b", 0.5, 0.5, 0.5], ["O", "24e", 0.2462, 0, 0]], "relaxed_in": "r²SCAN+U (U = 2.3 eV on Co)", "starting_structure": "a calculated one from the Alexandria database", "slab": {"atoms": 50, "thickness_A": 19.4, "surface_cell": {"a": 5.49, "b": 5.49, "gamma": 90.0}}}, "values": {"mean_surface_energy_J_per_m2": 1.39, "ionisation_energy_eV": [4.05, 6.39], "electron_affinity_eV": [1.59, 3.93], "ionisation_energy_hse06_eV": [4.85, 7.1], "electron_affinity_hse06_eV": [1.05, 3.31], "filled_surface_states_above_valence_top_eV": 0.79, "mean_tensile_surface_stress_averaged_over_directions_N_per_m": 2.4, "outer_atoms_move_out_from_slab_middle_A": [{"O": 0.05, "Sr": -0.15}, {"Co": -0.1, "Nb": -0.11, "O": -0.04}]}, "ground_state": {"method": "r²SCAN+U", "program": "dft", "energy_above_hull_meV_per_atom": 0, "magnetic_order": "none"}, "notes_on_the_results": {"notes": ["The band edges in HSE06 rest on its gap for the crystal, of 3.79 eV. If this gap lies between the filled and the empty d levels of Co, HSE06 may overstate it, since in pyrite it sets such levels over 1 eV farther apart than GW does (Zhang and Jiang, 2021, Front. Chem. 9, 747972)."]}, "run_times": {"this_property": ["The learned potential PET-OMat, first guess at the structure, which DFT may not use (10 atoms): 8 s on 4 vCPUs (AMD EPYC).", "The learned potential PET-OMat, screening and relaxations of candidate slabs, 3 runs (at most 128 atoms): from 55 s (1 face) to 7.5 min (8 faces) on 16 vCPUs, summing to 10 min.", "r²SCAN+U relaxation in a fixed cell, 5 runs (cell with vacuum): from 16 s (50 atoms, 9 k-points, 5 steps) to 3.7 min (160 atoms, 9 k-points, 7 steps) on 16 vCPUs, summing to 7.8 min.", "r²SCAN+U relaxation in a fixed cell (30 atoms, 9 k-points, cell with vacuum, 6 steps): 35 s on 4 vCPUs (AMD EPYC).", "r²SCAN+U single point, 6 runs (cell with vacuum): from 18 s (60 atoms, 6 k-points) to 2.3 min (160 atoms, 9 k-points) on 16 vCPUs (AMD EPYC), summing to 5.8 min.", "r²SCAN+U single point, 7 runs: from 11 s (10 atoms, 112 k-points) to 55 s (50 atoms, 16 k-points, cell with vacuum) on 4 vCPUs, summing to 3.5 min.", "r²SCAN+U single point with band energies, 3 runs (cell with vacuum): from 45 s (50 atoms, 16 k-points, bands at 17 k-points) to 3.8 min (160 atoms, 9 k-points, bands at 14 k-points) on 16 vCPUs (AMD EPYC), summing to 6.7 min.", "r²SCAN+U single point with band energies, 2 runs (10 atoms, bands at 1 k-point): 5 s (4×4×4 k-mesh) and 6 s (5×5×5 k-mesh) on 4 vCPUs (Intel Xeon).", "HSE06 single point with band energies (10 atoms, 5×5×5 k-mesh, bands at 1 k-point): 11 s on 16 vCPUs (AMD EPYC).", "HSE06 single point, 3 runs (cell with vacuum): from 25 s (30 atoms, 9 k-points) to 4.1 min (100 atoms, 4 k-points) on 16 vCPUs (AMD EPYC), summing to 6.4 min.", "Together these used 10 vCPU-hours.", "These runs were for 3 cuts of its faces together."]}}